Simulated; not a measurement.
{"formula": "NiSi64", "space_group": "P-43m", "property": "Bader charges", "method": {"name": "r²SCAN, with Bader's analysis of the density", "program": "our DFT code", "known_error": "In our tests on over 100 crystals, our DFT code's and VASP's mean charges of an element differed by 0.01 e in the median, and by about 0.3 e at most, in perchlorates, where our DFT code's match a calculation with all the electrons."}, "notes": ["Sites are numbered by element in the order of the structure's list, and are given only where an element's atoms differ by 0.05 e or more.", "A Bader charge is not an oxidation state: in a salt it's usually smaller, and in an alloy it also counts how the atoms share the space.", "Our own script averages the atoms' charges, and gives any maximum of the density on a bond between two like atoms of a non-metal or metalloid to those atoms.", "The remaining notes are on the crystal's structure and ground state.", "In an intermetallic compound, boride, carbide or silicide of a transition metal, the gap in r²SCAN can be too wide as well as too narrow."], "structure": {"cell": {"a": 10.888}, "sites": [["Ni", "1a", 0, 0, 0], ["Si", "4e", 0.1268, 0.1268, 0.1268], ["Si", "4e", 0.2513, 0.2513, 0.2513], ["Si", "4e", 0.625, 0.625, 0.625], ["Si", "4e", 0.7499, 0.7499, 0.7499], ["Si", "6f", 0.2493, 0, 0], ["Si", "6g", 0.2501, 0.5, 0.5], ["Si", "12h", 0.2496, 0.5, 0], ["Si", "12i", 0.125, 0.125, 0.6256], ["Si", "12i", 0.3753, 0.3753, 0.1247]], "relaxed_in": "r²SCAN", "starting_structure": "a calculated one from the Open Quantum Materials Database"}, "values": {"mean_charges_e": {"Ni": -0.02, "Si": 0.0}, "charges_of_unlike_sites_e": {"Si1": -0.05, "Si2": 0.04, "Si3": 0.0, "Si4": 0.01, "Si5": -0.04, "Si6": 0.0, "Si7": 0.0, "Si8": 0.01, "Si9": 0.0}, "mean_basin_volumes_Å3": {"Ni": 12.7, "Si": 20.0}}, "ground_state": {"method": "r²SCAN", "program": "our DFT code", "energy_above_hull_meV_per_atom": 30, "magnetic_order": "none"}, "run_times": {"this_property": ["Our DFT code, r²SCAN single point with Bader charges (65 atoms, 32 k-points): 43 s on 16 vCPUs (AMD EPYC)."]}}